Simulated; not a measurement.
{"formula": "Ba2MgNpO6", "space_group": "Fm-3m", "property": "Mössbauer parameters", "of": {"nucleus": "237Np"}, "method": {"name": "r²SCAN", "program": "dft", "known_error": "In our tests its isomer shifts missed 6 measured ones by 6 mm/s on average, of a range of 92."}, "notes": ["The parameters are for atoms at rest. They are calculated with harder PAW data than usual. Velocities are for the γ ray of 59.54 keV. They are calculated without the U, on the structure and in the magnetic order that r²SCAN+U gave. The coupling is eQVzz, for the ground level's tabulated quadrupole moment Q of +3886 mb (Stone, IAEA, INDC(NDS)-0833, 2021).", "The isomer shift is against NpAl₂, from the density at the nucleus by a straight line that is fitted to the measured shifts of 6 sites. So few sites, of which only one is in a metal, make the known error itself unsure. The one of Np(VI) was missed by 16 mm/s when it was left out of the fit. We haven't compared this nucleus's calculated couplings with measured ones.", "Spin–orbit coupling is left out, which can move the gradients at and beside Np. In our tests it moved some heavy elements' by next to nothing, and Bi's in Bi₂Se₃ by over half.", "The gradients are those of the magnetic state, whose order, uneven filling of the orbitals or slight distortion can give a site a gradient or an asymmetry that the structure's symmetry forbids.", "The remaining notes are on the crystal's structure and ground state.", "The ground state's moments on neptunium are the spins alone, without the orbital moments that spin–orbit coupling brings. The real moments on neptunium, and their order, may be quite different, or they may vanish.", "With spin–orbit coupling a gap in r²SCAN+U is usually too narrow, so it needn't be nearer the real one than the gap without.", "r²SCAN+U can choose the wrong magnetic order, or give one to a crystal that really has none."], "caution": "The crystal's structure or ground state is in some doubt; see the notes after the results.", "structure": {"cell": {"a": 8.357}, "sites": [["Ba", "8c", 0.25, 0.25, 0.25], ["Mg", "4a", 0, 0, 0], ["Np", "4b", 0.5, 0.5, 0.5], ["O", "24e", 0.2528, 0, 0]], "relaxed_in": "r²SCAN+U (U = 1 eV on Np)", "starting_structure": "a calculated one from the Alexandria database"}, "values": {"sites": {"Np": {"isomer_shift_mm_per_s": -64, "quadrupole_coupling_mm_per_s": null}}}, "ground_state": {"method": "r²SCAN+U", "program": "dft", "energy_above_hull_meV_per_atom": 0, "magnetic_order": "antiferromagnetic"}, "notes_on_the_results": {"notes": ["At Np the calculation gives a quadrupole coupling eQVzz of +0.03 mm/s, from Vzz = +0.016 along ⟨100⟩ (towards a neighbouring O) and η = 0, with Vzz in 10²¹ V/m².", "No quadrupole coupling is given as a value, since the f shell may be partly filled, and this calculation can't be relied on for which of its orbitals are filled.", "No hyperfine field is given, since at Np it usually comes mostly from the 5f electrons' orbital moment, which needs spin–orbit coupling.", "The structure's symmetry would allow no gradient at Np, but the magnetic order, or a distortion too slight to be shown, breaks that symmetry.", "The remaining notes are on the crystal's structure and ground state.", "The electrons with a U may settle in several states, and this is the lowest that a search found in this cell."]}, "run_times": {"this_property": ["r²SCAN single point (20 atoms, 36 k-points, spin-polarised): 47 s on 4 vCPUs (Intel Xeon).", "r²SCAN single point (20 atoms, 150 k-points, spin-polarised): 22 s on 16 vCPUs (Intel Xeon).", "r²SCAN single point with electric field gradients (20 atoms, 150 k-points, spin-polarised, 800 eV cutoff): 71 s on 16 vCPUs (Intel Xeon).", "Together these used 28 vCPU-minutes."]}}